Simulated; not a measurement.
{"formula": "Ba2ScNbO6", "space_group": "Fm-3m", "property": "quasiparticle band gap", "method": {"name": "G₀W₀ from r²SCAN, without phonons or spin–orbit coupling, but for the values that name the coupling", "program": "dft", "known_error": "In our tests on 47 oxides of early transition metals, G₀W₀ from r²SCAN was nearly always too wide: by 0.3 eV on average against ten band gaps, and by 1.2 against 37 edges of absorption. With Ti, V or Cr that is probably partly because our basis is incomplete."}, "notes": ["For the gap with spin–orbit coupling, each band edge is moved as the coupling moves it in r²SCAN.", "Excitons absorb light below this gap: by some tens of meV in a covalent semiconductor, by up to several tenths of an eV in an oxide, and by 1 to 4 eV where molecular ions or separate groups, such as NO₂⁻ or VO₄³⁻, hold them.", "The DFT code gives the quasiparticle levels, and our own scripts extrapolate them in plane waves and k-points and interpolate them onto a denser mesh of k-points.", "Coordinates of k are in the reciprocal axes of the conventional cell."], "values": {"band_gap_eV": 4.64, "gap_type": "direct, or nearly so", "valence_top_at": "Γ", "conduction_bottom_at": "Γ", "least_direct_gap_eV": 4.64, "numerical_error_eV": 0.08, "quasiparticle_weight_at_valence_top": 0.75, "quasiparticle_weight_at_conduction_bottom": 0.8, "gap_between_the_same_states_in_r²SCAN_eV": 3.22, "gap_between_the_same_states_with_bare_exchange_eV": 13.7, "band_gap_with_spin_orbit_eV": 4.61, "least_direct_gap_with_spin_orbit_eV": 4.61}, "structure": {"cell": {"a": 8.238}, "sites": [["Ba", "8c", 0.25, 0.25, 0.25], ["Sc", "4a", 0, 0, 0], ["Nb", "4b", 0.5, 0.5, 0.5], ["O", "24e", 0.2571, 0, 0]], "relaxed_in": "r²SCAN", "starting_structure": "a calculated one from the Materials Project"}, "ground_state": {"method": "r²SCAN", "program": "dft", "energy_above_hull_meV_per_atom": 0, "band_gap_eV": 3.22, "magnetic_order": "none"}, "notes_on_the_results": {"notes": ["Other k-points, in another valley or along a flat band, lie so near an edge in energy that whether the gap is direct is too close to tell. Taken at face value, the valence band is 0.03 eV lower at a point near k = (0.5, 0, 0) than at Γ, and the conduction band is 0.04 eV higher at a point near k = (0.5, 0, 0) than at Γ.", "On 64 k-points, with the screening and the empty bands cut off at 100 eV, G₀W₀'s gap is an unconverged 4.36 eV. Extrapolating the mesh, from 16 and 64 points, changes that by +0.01 eV. Extrapolating the basis, by runs with harder PAW files and cutoffs of up to 260 eV on a coarser mesh, and by a remainder that is fitted to higher cutoffs in small cells, changes it by +0.27 eV. The numerical error is about ±0.08 eV, mostly from the basis."]}, "run_times": {"this_property": ["G₀W₀@r²SCAN quasiparticle energies with their ground state, 6 runs (10 atoms): from 7 s (4 k-points, 357 bands, 100 eV screening cutoff) to 24 s (4 k-points, 1,371 bands, 260 eV screening cutoff) on 4 vCPUs (AMD EPYC), summing to 83 s.", "r²SCAN single point with band energies (10 atoms, 4×4×4 k-mesh, bands at 4 k-points): 5 s on 4 vCPUs (Intel Xeon 6975P-C).", "r²SCAN+SOC single point with band energies (10 atoms, 4×4×4 k-mesh, with a search for the band edges over many further k-points): 3 s on one H100 GPU.", "Together these used 5.9 vCPU-minutes and 3 s of an H100."]}}